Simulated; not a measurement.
{"formula": "Al2TeS4", "space_group": "I4/m", "property": "relaxed structure and formation energy", "method": {"name": "r²SCAN", "program": "dft", "known_error": "On compounds other than oxides and halides in our tests, it missed measured formation enthalpies by 0.06 eV per atom and volumes by 1.6% on average. Its competing phases and elements may have used one too. Put on one zero, their energies agreed within 0.13 meV per atom in nine of ten, but about one magnetic run in fifty ended in another state."}, "notes": ["A learned potential took the relaxation's first steps, and DFT finished it. No distortion of lower symmetry was looked for, except any that an order of spins or orbitals brings, so the crystal may be unstable against one.", "The values with spin–orbit coupling rest on a further run, with no atom moved. All the others leave it out.", "The hull is built from a list of measured and predicted phases of these elements, in the same method. Most of those were relaxed by a learned potential and then loosely by DFT, which in a few left the potential's cell as it was.", "The formation energy is relative to fcc Al, trigonal Te and orthorhombic S₈.", "Our list of phases has no other structure of this formula, so none was compared.", "The gap in r²SCAN is typically 20 to 30% too narrow, by our tests."], "values": {"formation_energy_eV_per_atom": -0.868, "energy_above_hull_meV_per_atom": 21, "cohesive_energy_eV_per_atom": 3.91, "band_gap_eV": 2.0, "gap_is_direct": false, "least_direct_gap_eV": 2.32, "density_g_per_cm3": 3.07, "volume_Å3_per_atom": 23.94, "magnetic_order": "none", "formation_energy_with_spin_orbit_eV_per_atom": -0.869, "band_gap_with_spin_orbit_eV": 1.93, "least_direct_gap_with_spin_orbit_eV": 2.21, "dimensions_of_bonding": 3, "is_polar": false, "nearest_neighbours_Å": {"Al–S": 2.27, "Te–S": 2.7}, "neighbours": {"Al": "4 S at 2.27 Å [AlS₄ tetrahedron, angles 96 to 117°]", "Te": "4 S at 2.70 Å [TeS₄ square]", "S": "2 Al at 2.27 Å (84° apart) and 1 Te at 2.70 Å"}, "shortest_distances_of_other_pairs_Å": {"Al–Al": 3.04}, "lowest_mixture_of_other_formulas": [{"formula": "Al2S3", "space_group": "I4_1/amd", "share_of_atoms": 0.714, "formation_energy_eV_per_atom": -1.244, "structure_is_from": "the Materials Project"}, {"formula": "S", "share_of_atoms": 0.143}, {"formula": "Te", "share_of_atoms": 0.143}], "energy_above_that_mixture_meV_per_atom": 21}, "structure": {"cell": {"a": 7.426, "c": 6.078}, "sites": [["Al", "4d", 0, 0.5, 0.25], ["Te", "2a", 0, 0, 0], ["S", "8h", 0.152, 0.3308, 0]], "relaxed_in": "r²SCAN", "before_relaxation": {"source": "a calculated one from the Alexandria database", "space_group": "I4/m", "cell": {"a": 7.533, "c": 6.114}, "sites": [["Al", "4d", 0, 0.5, 0.25], ["Te", "2a", 0, 0, 0], ["S", "8h", 0.147, 0.3288, 0]]}}, "notes_on_the_results": {"notes": ["Through its 4 S, Al shares edges with 2 Al, and corners with 4 Te. Through its 4 S, Te shares corners with 8 Al.", "The relaxed crystal is itself among the listed phases, one from Alexandria.", "No moments survive from a start with parallel spins.", "The band gap is indirect, from a point near k = (0, 0, 0.51) to a point near k = (0.76, 0.1, 0). The least direct gap lies at a point near k = (0.67, 0.1, 0). Here k is in the reciprocal axes of the conventional cell."]}, "run_times": {"relaxation_and_ground_state": ["The learned potential PET-MAD, first guess at the structure, which DFT may not use (7 atoms): 10 s on 4 vCPUs (AMD EPYC).", "r²SCAN single point, 3 runs (7 atoms): from 5 s (32 k-points) to 7 s (6×6×6 k-mesh) on 4 vCPUs (AMD EPYC), summing to 19 s.", "r²SCAN relaxation (7 atoms, 63 k-points, 6 steps): 9 s on 4 vCPUs (AMD EPYC).", "r²SCAN single point with band energies, 2 runs (7 atoms, 63 k-points): 6 s (bands at 20 k-points) and 9 s (bands at 78 k-points) on 4 vCPUs (AMD EPYC).", "r²SCAN+SOC single point with band energies (7 atoms, 32 k-points, bands at 11 k-points): 9 s on 4 vCPUs (AMD EPYC).", "Together these used 4.1 vCPU-minutes."]}}